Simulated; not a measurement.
{"formula": "Ti(PO4)F", "space_group": "C2/c", "property": "Seebeck coefficient against doping and temperature", "of": {"carriers": "holes"}, "method": {"name": "Boltzmann equation at a constant relaxation time, on r²SCAN's bands with spin–orbit coupling", "program": "The DFT code and BoltzTraP2 26.3.1", "known_error": "In our only tests with gaps over 1 eV in r²SCAN, on three oxides and TiCoSb, whose gaps reach 2.2 eV, it fell short of all 14 measured coefficients, typically by a third."}, "notes": ["BoltzTraP2 interpolated the bands from 210 k-points that symmetry leaves distinct, and misses further points near the edges by about 2 meV.", "Each mass is that of one parabolic band with as many holes and the same conductivity or Seebeck coefficient.", "The values without an axis are for grains of all orientations side by side. In so low a symmetry the axes are the conductivity's principal ones, which are found anew at each doping and temperature.", "While one sign of carrier conducts, the coefficient depends on how the relaxation time changes with energy, and not on its length. The second set of values has scattering in proportion to the density of states, which in doped crystals missed measurements by more, nearly always falling short, and sometimes had the wrong sign.", "Doping only moves the Fermi level in the static crystal's bands, which is crude at 10²¹ per cm³. Phonon drag and polarons are left out, and whether the crystal can be so doped or so heated isn't calculated.", "The remaining notes are on the crystal's structure and ground state.", "In a wide-gap oxide of Ti, V, Nb, Ta, Mo or W, the gap in r²SCAN is typically 0 to 15% below the measured edge of absorption, by our tests."], "caution": "Some of these results are doubtful; see the notes after them.", "values": {"net_doping_per_cm3": [1e+18, 1e+19, 1e+20, 1e+21], "seebeck_coefficient_microvolt_per_K": {"300 K": [750, 552, 355, 171], "600 K": [819, 621, 422, 226], "900 K": [856, 658, 460, 262]}, "seebeck_coefficient_with_scattering_by_density_of_states_microvolt_per_K": {"300 K": [676, 478, 284, 126], "600 K": [787, 589, 392, 204], "900 K": [832, 634, 436, 241]}, "seebeck_coefficient_by_axis_microvolt_per_K": {"best conducting": {"300 K": [765, 567, 370, 182], "600 K": [826, 627, 429, 230], "900 K": [858, 659, 461, 262]}, "second": {"300 K": [733, 535, 340, 161], "600 K": [810, 611, 413, 218], "900 K": [848, 650, 451, 254]}, "third": {"300 K": [753, 554, 357, 163], "600 K": [823, 625, 427, 231], "900 K": [873, 675, 477, 281]}}, "conductivity_over_relaxation_time_1e18_per_ohm_m_s": {"300 K": [0.0057, 0.057, 0.57, 5.4], "600 K": [0.0047, 0.047, 0.47, 4.5], "900 K": [0.0041, 0.041, 0.4, 3.9]}, "conductivity_over_relaxation_time_by_axis_1e18_per_ohm_m_s": {"best conducting": {"300 K": [0.0075, 0.076, 0.76, 7.6], "600 K": [0.0068, 0.068, 0.68, 6.7], "900 K": [0.0059, 0.059, 0.59, 5.8]}, "second": {"300 K": [0.0074, 0.074, 0.72, 6.4], "600 K": [0.0055, 0.055, 0.55, 5.2], "900 K": [0.0045, 0.045, 0.45, 4.3]}, "third": {"300 K": [0.0023, 0.023, 0.23, 2.2], "600 K": [0.0019, 0.019, 0.19, 1.8], "900 K": [0.0017, 0.017, 0.17, 1.7]}}, "fermi_level_below_the_valence_band_top_eV": {"300 K": [-0.16, -0.1, -0.04, 0.04], "600 K": [-0.38, -0.26, -0.14, -0.01], "900 K": [-0.61, -0.43, -0.25, -0.07]}, "conductivity_mass_in_electron_masses": {"300 K": [4.9, 4.9, 4.9, 5.2], "600 K": [5.9, 5.9, 6.0, 6.2], "900 K": [7.0, 7.0, 7.0, 7.2]}, "seebeck_mass_in_electron_masses": {"300 K": [7.3, 7.3, 7.3, 7.4], "600 K": [6.2, 6.2, 6.2, 6.0], "900 K": [5.5, 5.5, 5.5, 5.4]}, "highest_power_factor_over_relaxation_time_1e10_W_per_m_K2_s": {"300 K": 16, "600 K": 23, "900 K": 27}, "doping_at_that_power_factor_per_cm3": {"300 K": 1e+21, "600 K": 1e+21, "900 K": 1e+21}, "seebeck_coefficient_at_that_power_factor_microvolt_per_K": {"300 K": 171, "600 K": 226, "900 K": 262}, "gap_of_these_bands_eV": 3.02}, "structure": {"cell": {"a": 7.334, "b": 7.123, "c": 7.317, "beta": 118.73}, "sites": [["Ti", "4c", 0.25, 0.25, 0], ["P", "4e", 0, 0.1286, 0.25], ["O", "8f", 0.1034, 0.2538, 0.1567], ["O", "8f", 0.1644, -0.0027, 0.9199], ["F", "4e", 0, 0.6685, 0.25]], "relaxed_in": "r²SCAN", "starting_structure": "a calculated one from the Materials Project"}, "ground_state": {"method": "r²SCAN", "program": "dft", "energy_above_hull_meV_per_atom": 0, "magnetic_order": "none"}, "notes_on_the_results": {"notes": ["The bands have a gap of 3.02 eV, against a gap of 3.02 eV without spin–orbit coupling.", "Within 0.3 eV of their top, the valence bands have maxima at Γ (one valley), at the zone-boundary point k = (0.5, 0.5, −0.5) (2 valleys, 0.24 eV lower) and at the zone-boundary point k = (0.5, 0.5, −0.5) (2 valleys, 0.29 eV lower). Here k is in the reciprocal axes of the conventional cell. Valleys with a barrier of under 15 meV between them count as one.", "The highest power factor is sought among the dopings of 10¹⁷ to 10²¹ per cm³ that give the coefficient the carriers' own sign, and leave the Fermi level within 0.5 eV of the gap. At 300, 600 and 900 K it is still rising at one of those limits."]}, "run_times": {"this_property": ["r²SCAN+SOC single point with band energies, 2 runs (14 atoms, 60 k-points): 15 s (bands at 70 k-points) and 28 s (bands at 180 k-points) on 16 vCPUs (AMD EPYC).", "BoltzTraP2, band interpolation and Boltzmann transport (14 atoms, 12 bands, 210 irreducible k-points): 7 s on 4 vCPUs (AMD EPYC).", "BoltzTraP2, band interpolation and search for valleys (14 atoms, 12 bands, 210 irreducible k-points): 3 s on 4 vCPUs (AMD EPYC).", "Together these used 12 vCPU-minutes."]}}